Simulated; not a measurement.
{"formula": "La3Cu9Zn2", "space_group": "Immm", "property": "relaxed structure and formation energy", "method": {"name": "r²SCAN", "program": "dft", "known_error": "On alloys and other crystals with few anions or none in our tests, it missed measured formation enthalpies by 0.05 eV per atom and volumes by 1.5% on average. Its competing phases and elements may have used any of our builds. Put on one zero, their energies agreed within 0.13 meV per atom in nine of ten, but about one magnetic run in fifty ended in another state."}, "notes": ["A learned potential took the relaxation's first steps, and DFT finished it. No distortion of lower symmetry was looked for, except any that an order of spins or orbitals brings, so the crystal may be unstable against one.", "The hull is built from a list of measured and predicted phases of these elements, in the same method. Most of those were relaxed by a learned potential and then loosely by DFT, which in a few left the potential's cell as it was.", "In our tests the cohesive energies of 22 transition metals missed by 0.4 eV per atom on average, and a compound carries its elements' errors in proportion.", "The states at the Fermi level are averaged over about 0.1 eV.", "A label such as La1 counts that element's sites, in the structure's order.", "The formation energy is relative to double hcp La, fcc Cu and hcp Zn.", "Our list of phases has no other structure of this formula, so none was compared."], "structure": {"cell": {"a": 4.264, "b": 8.856, "c": 12.755}, "sites": [["La", "2a", 0, 0, 0], ["La", "4i", 0, 0, 0.2979], ["Cu", "2d", 0.5, 0, 0.5], ["Cu", "8l", 0, 0.2841, 0.1204], ["Cu", "8l", 0, 0.3506, 0.3308], ["Zn", "4h", 0, 0.2012, 0.5]], "relaxed_in": "r²SCAN", "before_relaxation": {"source": "a calculated one from the Alexandria database", "space_group": "Immm", "cell": {"a": 4.282, "b": 8.922, "c": 12.951}, "sites": [["La", "2a", 0, 0, 0], ["La", "4i", 0, 0, 0.2977], ["Cu", "2d", 0.5, 0, 0.5], ["Cu", "8l", 0, 0.2846, 0.1237], ["Cu", "8l", 0, 0.3536, 0.3327], ["Zn", "4h", 0, 0.1998, 0.5]]}}, "values": {"formation_energy_eV_per_atom": -0.172, "energy_above_hull_meV_per_atom": 33, "cohesive_energy_eV_per_atom": 3.73, "band_gap_eV": 0.0, "states_at_fermi_level_per_eV_per_atom": 0.45, "unenhanced_sommerfeld_coefficient_mJ_per_K2_per_mol_of_atoms": 1.07, "density_g_per_cm3": 7.72, "volume_Å3_per_atom": 17.2, "magnetic_order": "none", "dimensions_of_bonding": 3, "is_polar": false, "nearest_neighbours_Å": {"Cu–Cu": 2.45, "Cu–Zn": 2.53, "La–Cu": 2.95}, "neighbours": {"La1": "12 Cu (4 at 2.95 and 8 at 3.31 Å), 4 Zn at 3.40 Å and 2 La at 3.80 Å", "La2": "14 Cu at 3.00 to 3.38 Å, 2 Zn at 3.13 Å and 1 La at 3.80 Å", "Cu1": "4 Cu at 2.45 Å, 4 Zn at 2.78 Å and 4 La at 3.35 Å", "Cu2": "5 Cu at 2.45 to 3.07 Å, 2 Zn at 2.63 Å and 4 La (1 at 2.95, 2 at 3.05 and 1 at 3.38 Å)", "Cu3": "4 Cu (2 at 2.52, 1 at 2.65 and 1 at 2.75 Å), 1 Zn at 2.53 Å and 5 La (2 at 3.00, 1 at 3.13 and 2 at 3.31 Å)", "Zn": "8 Cu (2 at 2.53, 4 at 2.63 and 2 at 2.78 Å) and 4 La (2 at 3.13 and 2 at 3.40 Å)"}, "shortest_distances_of_other_pairs_Å": {"Zn–Zn": 3.56}, "lowest_mixture_of_other_formulas": [{"formula": "LaCu5Zn", "space_group": "Pnma", "share_of_atoms": 0.464, "formation_energy_eV_per_atom": -0.18, "structure_is_from": "Alexandria"}, {"formula": "LaCu2", "space_group": "P6/mmm", "share_of_atoms": 0.352, "formation_energy_eV_per_atom": -0.195, "structure_is_from": "the Materials Project"}, {"formula": "La2Cu5Zn5", "space_group": "Pmmm", "share_of_atoms": 0.184, "formation_energy_eV_per_atom": -0.285, "structure_is_from": "Alexandria"}], "energy_above_that_mixture_meV_per_atom": 33}, "notes_on_the_results": {"notes": ["The relaxed crystal is itself among the listed phases, one from Alexandria.", "No lower state came from starting with parallel or opposed spins."]}, "run_times": {"relaxation_and_ground_state": ["The learned potential PET-MAD, first guess at the structure, which DFT may not use (14 atoms): 14 s on 4 vCPUs (Intel Xeon).", "r²SCAN single point, 9 runs (14 atoms): from 10 s (135 k-points, spin-polarised, light settings) to 66 s (400 k-points) on 4 vCPUs, summing to 4.7 min.", "r²SCAN single point, 4 runs (28 atoms, spin-polarised, light settings): from 16 s to 73 s (both of those: 72 k-points) on 16 vCPUs, summing to 2.5 min.", "r²SCAN relaxation, 2 runs (14 atoms): 55 s (189 k-points, 6 steps) and 1.7 min (400 k-points, 4 steps) on 4 vCPUs (Intel Xeon).", "r²SCAN single point with band energies (14 atoms, 189 k-points, bands at 166 k-points): 1.7 min on 4 vCPUs (Intel Xeon Platinum 8175M).", "Together these used 77 vCPU-minutes."]}}